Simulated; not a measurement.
{"material": "amorphous Si₃₄Sn₇Te₅₉", "family": "selector and phase-change alloys", "design": {"base": "Te", "second": "Si", "second_percent": 34, "third": "Sn", "third_percent": 7, "fourth": null, "fourth_percent": 0}, "nominal_atomic_percent": {"Si": 34.0, "Sn": 7.0, "Te": 59.0}, "method": "One cell of this glass, which learned potentials quenched from the melt and DFT then relaxed. One cell's values scatter about the glass's. The melts were cooled under a load, which was chosen to bring six trial glasses near their measured densities. So fast a quench leaves more disorder than a real glass has, and the composition may really crystallise or unmix. VASP then calculated the cells in r²SCAN+rVV10 at one k-point, without spin. A cell counts as relaxed if no force is over 0.15 eV/Å. A learned potential proposes how the ions follow a strain or a field, and directions in which it slides are pinned. That can leave one cell's modulus a fifth too high. The moduli are Voigt's averages, an upper bound. Neighbours are counted within 0.4 Å of the sum of their covalent radii but not across four-membered rings, and their means are over the atoms. The mean bond length averages each kind of bond's median. The formation energy is from the elements' crystals and molecules, whose runs had their own cutoff and k-meshes, with no correction. The electrons' responses are plain r²SCAN's. The spectrum is of independent electrons on a finer mesh, with the empty bands raised by HSE06's shift. Tauc's line is fitted where α is 100,000 to 400,000 per cm. The index is at 1550 nm, from that spectrum alone. The index leaves out the defects' absorption, below the Tauc gap or under 0.25 eV in r²SCAN. A nearly gapless cell's index can be a fifth from the others'.", "check_against_measurements": {"summary": "Against measurements on chalcogenide films and glasses, this method's mean error, and its root-mean-square error in a change, were: density 3% low and 4% (32 cases, and 1 with no value); Young's modulus 14% low and 20% (32 cases); index 7% high and 11% (18 cases); dielectric constant κ 4% high and 24% (8 cases, and 2 with no value); Tauc gap 22% low and 29% (27 cases). Over amorphous materials of all sorts, they were 1% high and 2% for 50 bond lengths, and 1% high and 13% for 53 coordination numbers. Between like materials the Tauc gap did no better than predicting no change. There were too few cases to judge dielectric constant κ. No formation energy or thermal conductivity was compared.", "properties": {"density": {"bar": "met", "least_change_taken_as_resolved": "10%"}, "Young's modulus": {"bar": "missed, with an error in a change of 20%, against a bar of 13% and 44% for predicting no change", "least_change_taken_as_resolved": "22%"}, "refractive index": {"bar": "missed, with an error in a change of 11%, against a bar of 3.5% and 22% for predicting no change", "least_change_taken_as_resolved": "13%"}, "mean bond length": {"bar": "missed, with an error in a change of 2.7% among films, against a bar of 2% and 22% for predicting no change", "least_change_taken_as_resolved": "4%"}, "mean coordination number": {"bar": "missed, with an error in a change of 13% (15% among films), against a bar of 10% and 69% for predicting no change", "least_change_taken_as_resolved": "17%"}}, "failed": {"Tauc gap, between like materials": "an error in a change of 29%, against a bar of 9% and 24% for predicting no change"}}, "atoms_in_the_cell": {"Si": 34, "Sn": 7, "Te": 59}, "density_g_per_cm3": 4.492, "youngs_modulus_gpa": 19.881, "mean_coordination": 2.8, "mean_bond_length_angstrom": 2.572, "formation_energy_ev_per_atom": 0.011, "static_dielectric_constant": 13.295, "refractive_index": 3.157, "tauc_gap_ev": 1.093, "bulk_modulus_gpa": 15.888, "shear_modulus_gpa": 7.697, "electronic_dielectric_constant": 9.094, "hse06_gap_between_levels_at_gamma_ev": 0.99, "failures": [], "structure_from_the_learned_potential": {"cubic_cell_side_angstrom": 15.033, "positions_angstrom": {"Si": [[13.198, 2.974, 2.72], [11.505, 7.657, 12.07], [7.503, 10.836, 3.096], [11.338, 8.527, 8.694], [14.743, 0.324, 10.634], [6.765, 0.414, 8.71], [9.076, 8.268, 9.48], [4.205, 11.067, 2.653], [14.04, 3.331, 4.898], [2.449, 1.749, 10.976], [10.199, 10.243, 5.776], [10.768, 2.959, 2.904], [12.196, 10.719, 9.027], [1.613, 3.644, 1.565], [8.161, 4.103, 9.789], [6.404, 2.745, 8.989], [10.165, 2.252, 14.481], [6.847, 8.608, 3.015], [9.164, 0.267, 6.126], [13.139, 10.277, 0.595], [8.296, 1.823, 13.167], [2.657, 3.612, 14.421], [4.348, 10.334, 12.9], [1.387, 9.754, 8.838], [6.894, 11.89, 5.08], [9.846, 0.797, 2.839], [3.862, 6.519, 13.302], [7.932, 10.122, 6.364], [1.367, 1.575, 2.674], [7.332, 14.274, 5.149], [12.064, 9.851, 12.638], [3.663, 9.121, 11.011], [9.117, 2.641, 6.581], [0.802, 1.851, 4.915]], "Sn": [[10.517, 7.474, 1.242], [0.098, 10.9, 3.132], [4.777, 2.207, 4.261], [4.495, 9.04, 6.177], [6.126, 13.545, 12.87], [2.197, 5.176, 5.436], [11.793, 0.339, 11.958]], "Te": [[4.978, 4.637, 14.632], [5.323, 14.086, 10.194], [12.641, 6.787, 9.975], [10.701, 0.033, 0.611], [14.517, 5.739, 5.461], [9.002, 7.877, 11.949], [11.499, 8.108, 6.202], [7.599, 10.257, 8.863], [1.329, 8.139, 10.741], [8.959, 14.161, 8.34], [1.333, 8.946, 6.399], [14.653, 11.525, 9.315], [13.902, 8.519, 2.25], [6.735, 3.602, 6.59], [6.255, 1.116, 14.355], [2.143, 11.737, 1.436], [4.262, 8.539, 3.116], [5.204, 7.101, 11.211], [2.618, 2.596, 6.471], [8.071, 4.246, 12.273], [10.064, 10.736, 3.255], [1.975, 14.573, 9.835], [4.18, 3.444, 10.086], [11.991, 2.958, 12.904], [13.304, 12.487, 1.758], [14.385, 4.776, 1.348], [6.131, 11.813, 1.22], [3.405, 4.962, 2.872], [7.897, 6.28, 8.439], [5.351, 14.955, 6.587], [7.308, 0.376, 2.861], [12.622, 14.92, 9.33], [3.401, 12.621, 13.312], [10.249, 4.299, 4.991], [4.341, 12.137, 4.945], [3.487, 0.354, 2.34], [10.199, 2.949, 8.88], [14.631, 0.001, 6.151], [3.556, 6.519, 7.397], [9.008, 14.78, 11.921], [3.415, 8.666, 14.58], [14.193, 14.264, 12.861], [14.423, 10.129, 13.462], [10.704, 10.172, 14.804], [11.053, 14.568, 4.627], [11.405, 12.095, 7.041], [12.097, 6.297, 14.023], [0.179, 2.82, 10.604], [7.466, 7.766, 5.334], [3.707, 10.736, 9.042], [2.574, 1.261, 13.49], [1.622, 5.35, 12.894], [13.026, 2.202, 6.891], [14.147, 0.799, 1.806], [6.814, 10.674, 12.562], [0.037, 11.419, 5.84], [11.031, 11.576, 11.098], [9.456, 4.071, 1.058], [7.523, 7.463, 0.924]]}}, "structure_relaxed_by_dft": {"cubic_cell_side_angstrom": 15.1, "positions_angstrom": {"Si": [[13.281, 2.926, 2.743], [11.528, 7.675, 12.125], [7.573, 10.963, 3.191], [11.302, 8.488, 8.731], [14.806, 0.314, 10.586], [6.778, 0.278, 8.945], [9.057, 8.258, 9.553], [4.297, 11.221, 2.702], [14.172, 3.317, 4.874], [2.504, 1.72, 10.89], [10.223, 10.308, 5.821], [10.895, 2.909, 3.017], [12.197, 10.67, 9.064], [1.514, 3.625, 1.435], [8.188, 4.073, 9.906], [6.494, 2.637, 9.08], [10.266, 2.292, 14.61], [6.918, 8.726, 3.108], [9.267, 0.228, 6.308], [13.329, 10.277, 0.586], [8.33, 1.907, 13.375], [2.588, 3.547, 14.378], [4.118, 10.251, 12.975], [1.3, 9.757, 8.826], [6.969, 12.019, 5.182], [9.94, 0.774, 2.961], [3.644, 6.534, 13.389], [7.974, 10.207, 6.436], [1.373, 1.594, 2.597], [7.37, 14.399, 5.356], [12.181, 9.855, 12.649], [3.483, 9.044, 11.073], [9.247, 2.594, 6.699], [0.937, 1.906, 4.853]], "Sn": [[10.565, 7.589, 1.318], [0.18, 11.112, 3.171], [4.952, 2.736, 3.498], [4.487, 9.14, 6.28], [6.17, 13.426, 13.191], [2.208, 5.349, 5.148], [11.827, 0.398, 11.974]], "Te": [[4.918, 4.624, 14.545], [5.331, 14.115, 10.497], [12.562, 6.709, 9.998], [10.745, 0.057, 0.697], [14.56, 5.734, 5.409], [9.047, 8.023, 12.043], [11.453, 8.112, 6.221], [7.577, 10.256, 8.912], [1.21, 7.972, 10.559], [9.022, 14.193, 8.537], [1.356, 9.095, 6.322], [14.627, 11.458, 9.444], [14.127, 8.649, 2.372], [6.838, 3.397, 6.63], [6.362, 1.39, 14.717], [2.242, 11.894, 1.447], [4.342, 8.688, 3.196], [5.048, 7.055, 11.326], [3.025, 2.75, 5.969], [8.172, 4.298, 12.382], [10.115, 10.753, 3.277], [1.975, 14.557, 9.862], [4.214, 3.406, 9.941], [12.13, 2.955, 13.027], [13.419, 12.539, 1.646], [14.327, 4.708, 1.231], [6.245, 11.937, 1.273], [3.252, 5.232, 2.466], [7.79, 6.266, 8.608], [5.379, 14.931, 6.838], [7.402, 0.385, 3.045], [12.653, 14.989, 9.332], [3.314, 12.578, 13.351], [10.396, 4.254, 5.117], [4.416, 12.294, 5.002], [3.585, 0.561, 2.135], [10.287, 3.015, 8.988], [14.927, 0.12, 6.265], [3.469, 6.569, 7.262], [9.083, 14.909, 12.129], [3.14, 8.638, 14.705], [14.235, 14.322, 12.817], [14.552, 10.074, 13.49], [10.878, 10.19, 14.842], [11.081, 14.503, 4.733], [11.509, 12.092, 7.087], [11.976, 6.325, 14.139], [0.227, 2.797, 10.467], [7.505, 7.853, 5.419], [3.588, 10.78, 9.199], [2.643, 1.241, 13.392], [1.4, 5.337, 13.038], [13.083, 2.189, 6.846], [14.226, 0.754, 1.783], [6.548, 10.491, 12.531], [0.235, 11.7, 5.865], [11.118, 11.615, 11.143], [9.631, 4.09, 1.194], [7.598, 7.548, 1.029]]}}, "run_times": ["melt and quench on a learned NEP in LAMMPS, and an anneal on PET-MAD-S 1.6, 6 runs (100 atoms): 632 to 651 s each on 4 vCPUs (Intel Xeon).", "r²SCAN+rVV10 relaxation in VASP, 6 runs (100 atoms): 840 to 2,911 s each on 16 vCPUs (AMD EPYC).", "r²SCAN response to a field in VASP, 4 runs (100 atoms): 2,096 to 3,834 s each on 16 vCPUs (AMD EPYC, Intel Xeon).", "r²SCAN+rVV10 force constants in VASP, 4 runs (100 atoms): 720 to 1,224 s each on 16 vCPUs (AMD EPYC, Intel Xeon).", "r²SCAN+rVV10 elastic constants in VASP, 6 runs (100 atoms): 1,089 to 2,353 s each on 16 vCPUs (AMD EPYC).", "HSE06 levels in VASP, 4 runs (100 atoms): 158 to 1,251 s each on 16 vCPUs (AMD EPYC).", "r²SCAN optical spectrum in VASP, 4 runs (100 atoms): 663 to 1,163 s each on 16 vCPUs (AMD EPYC)."]}